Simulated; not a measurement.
{"formula": "La2O3", "space_group": "P-3m1", "property": "phonon-limited carrier mobility", "of": {"carriers": "electrons"}, "method": {"name": "Iterated Boltzmann equation with all phonons and electron–phonon matrix elements in PBEsol at the structure given, dipoles and quadrupoles included, on bands that our own script fitted to HSE06's, without spin–orbit coupling", "program": "ABINIT 10.8.3, and our DFT code for HSE06's bands", "known_error": "It leaves out defects, dopants, polarons and two-phonon scattering, and in our tests ten mobilities of crystals without oxygen came out 0.7 to 3.2 times those measured, and those of KTaO₃'s and anatase's electrons, which lie in bands of d states, five and eight times."}, "notes": ["The conductivity mass is the harmonic mean over three axes.", "Values without an axis are means over directions.", "The acoustic phonons' share is that of the resistivity's mean over directions, on the coarser mesh of wavevectors.", "The remaining notes are on the crystal's structure and ground state.", "The gap in r²SCAN is typically 20 to 30% too narrow, by our tests."], "caution": "Some of these results are doubtful; see the notes after them.", "structure": {"cell": {"a": 3.935, "c": 6.126}, "sites": [["La", "2d", "1/3", "2/3", 0.2461], ["O", "1a", 0, 0, 0], ["O", "2d", "1/3", "2/3", 0.6461]], "relaxed_in": "r²SCAN", "starting_structure": "a calculated one from the Materials Project"}, "values": {"drift_mobility_300K_cm2_per_V_s": 14, "drift_mobility_by_axis_300K_cm2_per_V_s": {"a": 13, "c": 15}, "weighted_mobility_300K_cm2_per_V_s": 37, "diffusion_coefficient_300K_cm2_per_s": 0.36, "momentum_relaxation_time_300K_fs": 10, "acoustic_branches_share_of_resistance_to_nearest_5_percent": 0, "conductivity_mass_300K_in_electron_masses": 1.3, "conductivity_mass_by_axis_300K_in_electron_masses": {"a": 1.4, "c": 1.1}, "density_of_states_mass_of_all_valleys_300K_in_electron_masses": 1.9, "effective_density_of_states_300K_1e19_per_cm3": 6.6, "modelled_seebeck_coefficient_at_1e18_per_cm3_300K_microvolt_per_K": -530, "modelled_highest_power_factor_300K_microwatt_per_cm_K2": 4.1, "electronic_permittivity": 4.2, "static_permittivity": 28.4, "highest_phonon_energy_meV": 70}, "measured": ["The measured static permittivity is about 27, by electrical measurements, on a film (Scarel et al., Applied Physics Letters, 2007).", "A static permittivity can change greatly with temperature where a phonon is soft."], "ground_state": {"method": "r²SCAN", "program": "our DFT code", "energy_above_hull_meV_per_atom": 0, "magnetic_order": "none"}, "notes_on_the_results": {"notes": ["The power factor isn't converged with the carriers' mesh of wavevectors.", "Of the electrons, 91% lie in two valleys at K and 9% in three valleys at M (87 meV further from the gap). HSE06 can misplace one valley against another by 0.1 eV, which could change the mobility severalfold.", "The permittivities are PBEsol's, with its gap widened by 1.55 eV, as much as HSE06 widens it between PBEsol's edges. 1/ε∞ − 1/ε₀, together with the polar phonons' energy, sets how strongly those of long wavelength scatter. At shorter wavelengths the scattering keeps more of PBEsol's own screening.", "The Seebeck coefficient and the power factor are from a model with these carriers alone, in which the conductivity is a power of the energy, fitted to the Boltzmann equation's solution. The power factor is the highest within the doping that the model covers, at about 7 × 10¹⁹ per cm³. The model leaves out scattering by dopants, screening by their carriers, and phonon drag. In our tests on 19 samples of seven crystals, within the doping that it covers, it gave 0.3 to 1.4 times the measured Seebeck coefficients, and typically 0.8 times. It gave 1.2 to 6 times four measured power factors. Whether a crystal with so wide a gap can be doped that far isn't calculated. With a third as many wavevectors the power factor is 33% higher, so it isn't converged and is probably too high.", "With PBEsol's own bands (conductivity mass 1.8 mₑ) and electronic permittivity (4.8), the mobility would be about 0.43 times as high. On PBEsol's own bands the main kind of valley holds only 22% of the electrons, so the result rests on HSE06's offsets between the valleys. With a third as many wavevectors for the carriers, the mobility is 9% higher, so a finer mesh would probably lower it further. That is for the mean. The coarser mesh gives 15 in the basal plane and 17 along c.", "The Fröhlich coupling constant is roughly 3, by the highest phonon alone, so the electrons are polarons that are heavier than their bands say, and these lowest-order rates of scattering are rough.", "So large a static permittivity rests on soft harmonic phonons, in a functional that didn't relax the structure, and may be far off. Seven such crystals got 0.5 to 4.7 times their measured values, and typically 1.2 times.", "The power factor's model takes all the valleys as one band. Where some lie a little further from the gap, as here, that can leave it too low, by as much as half."]}, "run_times": {"this_property": ["ABINIT, PBEsol search for band valleys with its ground state (5 atoms): 7.5 min on 32 vCPUs (AMD EPYC).", "ABINIT, PBEsol DFPT electron–phonon coupling with its ground state and iterative Boltzmann mobilities (5 atoms, 48-point q-mesh, k-meshes up to 26×26×22 near the band edge): 50 min on 60 vCPUs (AMD EPYC)."]}}